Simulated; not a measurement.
{"formula": "BiZnF5", "space_group": "C2/c", "property": "band gap", "method": {"name": "HSE06, without phonons or spin–orbit coupling, but for the values that name the coupling", "program": "dft", "known_error": "In our tests on 56 compounds of Tl, Pb or Bi, HSE06 without spin–orbit coupling missed the measured gap by 0.5 eV on average, and was usually too wide."}, "notes": ["HSE06's band edges were sought on its k-mesh, at points where the ground state's bands lie at or near their edges, and where its own levels pointed to a narrower gap. So a place that symmetry doesn't fix is usually taken from those bands, and is only rough.", "The change that spin–orbit coupling makes to the gap is from HSE06 made self-consistent with it.", "In our tests on 16 gaps under 4 eV, HSE06 with the coupling was 0.2 eV narrower than measured on average, and it can be 1 eV narrower in an ionic crystal.", "Coordinates of k are in the reciprocal axes of the conventional cell."], "caution": "The crystal's structure or ground state is in some doubt; see the notes after the results.", "values": {"band_gap_eV": 5.4, "gap_type": "indirect", "valence_top_at": "near k = (0.67, 0, −0.17)", "conduction_bottom_at": "zone-boundary point k = (0.5, 0.5, 0)", "least_direct_gap_eV": 5.47, "least_direct_gap_at": "zone-boundary point k = (0.5, 0.5, 0)", "band_gap_with_spin_orbit_eV": 4.71, "least_direct_gap_with_spin_orbit_eV": 4.78}, "structure": {"cell": {"a": 9.201, "b": 6.627, "c": 8.489, "beta": 118.13}, "sites": [["Bi", "4a", 0, 0, 0], ["Zn", "4e", 0, 0.5147, 0.25], ["F", "4e", 0, 0.8557, 0.25], ["F", "8f", 0.0385, 0.3179, 0.4396], ["F", "8f", 0.2302, 0.4361, 0.8365]], "relaxed_in": "r²SCAN", "starting_structure": "a calculated one from the Alexandria database"}, "ground_state": {"method": "r²SCAN", "program": "dft", "energy_above_hull_meV_per_atom": 137, "band_gap_eV": 4.3, "band_gap_with_spin_orbit_eV": 3.66, "magnetic_order": "none"}, "notes_on_the_results": {"notes": ["The remaining notes are on the crystal's structure and ground state.", "The crystal's relaxation moved far from the starting structure.", "Another structure of this formula, one from the Materials Project in space group C2/c too but with its atoms arranged differently, lies 76 meV per atom below the crystal."]}, "run_times": {"this_property": ["HSE06 single point with band energies, 2 runs (14 atoms): 30 s (30 k-points, bands at 5 k-points) and 30 s (18 k-points, bands at 3 k-points) on 16 vCPUs (Intel Xeon).", "HSE06+SOC single point with band energies (14 atoms, 18 k-points, bands at 3 k-points): 88 s on 16 vCPUs (Intel Xeon).", "Together these used 39 vCPU-minutes."]}}